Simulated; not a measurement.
{"formula": "HgCrIrO6", "space_group": "C2", "property": "plasma frequency and Fermi velocity", "method": {"name": "r²SCAN", "program": "The DFT code and BoltzTraP2 26.3.1", "known_error": "In our tests on 28 metals, its plasma frequencies missed the measured ones by 13% in the median and were mostly too high, most of all in the magnets Fe and FeSn, at 1.7 and 2.6 times the measured."}, "notes": ["BoltzTraP2 interpolated the bands from 779 irreducible k-points. The sums over the Fermi surface are at 300 K, without spin–orbit coupling. The plasma frequency is Drude's, unscreened. All electrons are taken to have one mean free path λ, which isn't calculated. Correlations that make electrons heavier are left out.", "These are the figures of the magnetic order that is given, and can change much with that order.", "The remaining notes are on the crystal's structure and ground state.", "Without a U, r²SCAN can turn an insulating oxide or halide with moments into a metal.", "The magnetic orders were compared without spin–orbit coupling, which is strong on Ir, and can change which is lowest.", "r²SCAN can give a metal moments that are too large, or that the real one lacks, and can choose the wrong order."], "caution": "Some of these results are doubtful; see the notes after them.", "structure": {"cell": {"a": 5.04, "b": 8.968, "c": 4.832, "beta": 94.31}, "sites": [["Hg", "2a", 0, 0, 0], ["Cr", "2b", 0, 0.6648, 0.5], ["Ir", "2b", 0, 0.3333, 0.5], ["O", "4c", 0.1377, 0.5017, 0.7225], ["O", "4c", 0.2004, 0.8105, 0.713], ["O", "4c", 0.2075, 0.1867, 0.7116]], "relaxed_in": "r²SCAN", "starting_structure": "a calculated one from the Alexandria database"}, "values": {"plasma_frequency_eV": 0.59, "rms_fermi_velocity_1e5_m_per_s": 1.19, "resistivity_times_mean_free_path_1e-16_ohm_m2": 180, "lowest_plasma_frequency_eV": 0.44, "highest_plasma_frequency_eV": 0.8, "resistivity_times_mean_free_path_along_best_axis_1e-16_ohm_m2": 112, "resistivity_times_mean_free_path_along_worst_axis_1e-16_ohm_m2": 260}, "ground_state": {"method": "r²SCAN", "program": "dft", "energy_above_hull_meV_per_atom": 130, "magnetic_order": "antiferromagnetic"}, "notes_on_the_results": {"notes": ["The plasma frequency is 0.80 eV at 2° from the normal to the bc plane, 0.47 at 2° from c and 0.44 along b, with a root mean square of 0.59. On their own k-mesh, these sums have 0.11 states per eV and atom at the Fermi level.", "The resistivity times λ is 112 × 10⁻¹⁶ Ω m² normal to the bc plane, 259 along c and 260 along b, with a harmonic mean of 180.", "In this method it has few carriers, whose number rests on a slight overlap of the bands, so these figures are only rough.", "The remaining notes are on the crystal's structure and ground state.", "The crystal's relaxation began in space group P312 with 9 atoms in the primitive cell, and didn't keep that symmetry.", "Spin–orbit coupling takes the ground state's density of states at the Fermi level from 0.14 to 0.17 per eV per atom."]}, "run_times": {"this_property": ["r²SCAN single point with band energies, 6 runs (18 atoms, 600 k-points, spin-polarised): from 1.8 min (bands at 110 k-points) to 3.7 min (bands at 320 k-points) on 16 vCPUs (Intel Xeon), summing to 15 min.", "BoltzTraP2, band interpolation and Boltzmann transport, 3 runs (18 atoms, 10 bands): from 3 s (110 irreducible k-points) to 5 s (779 irreducible k-points) on 4 vCPUs (Intel Xeon), summing to 11 s.", "Together these used 4.0 vCPU-hours."]}}